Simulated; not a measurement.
{"formula": "YCu2Sn2", "space_group": "P2_1/m", "property": "plasma frequency and Fermi velocity", "method": {"name": "r²SCAN", "program": "The DFT code and BoltzTraP2 26.3.1", "known_error": "In our tests on 28 metals, its plasma frequencies missed the measured ones by 13% in the median and were mostly too high, most of all in the magnets Fe and FeSn, at 1.7 and 2.6 times the measured."}, "notes": ["BoltzTraP2 interpolated the bands from 5792 irreducible k-points. The sums over the Fermi surface are at 300 K, without spin–orbit coupling. The plasma frequency is Drude's, unscreened. All electrons are taken to have one mean free path λ, which isn't calculated. Correlations that make electrons heavier are left out.", "The remaining notes are on the crystal's structure and ground state.", "r²SCAN puts grey tin, the reference for Sn, about 0.1 eV per atom too far below white tin, the metal (against the real difference in Mehl et al., arXiv:2010.07168). So a metal's formation energy can be about 0.1 eV too high for each Sn atom, as our fit to measured intermetallics also finds, with a wide scatter. That changes its energy above the hull only where elemental Sn is a competing phase."], "values": {"plasma_frequency_eV": 4.67, "rms_fermi_velocity_1e5_m_per_s": 7.63, "resistivity_times_mean_free_path_1e-16_ohm_m2": 17.8, "lowest_plasma_frequency_eV": 4.09, "highest_plasma_frequency_eV": 5.12, "resistivity_times_mean_free_path_along_best_axis_1e-16_ohm_m2": 15.2, "resistivity_times_mean_free_path_along_worst_axis_1e-16_ohm_m2": 22.2}, "structure": {"cell": {"a": 4.55, "b": 4.239, "c": 10.492, "beta": 92.53}, "sites": [["Y", "2e", 0.2194, 0.25, 0.2386], ["Cu", "2e", 0.2517, 0.25, 0.6397], ["Cu", "2e", 0.8321, 0.25, 0.9932], ["Sn", "2e", 0.3163, 0.25, 0.8778], ["Sn", "2e", 0.7445, 0.25, 0.5075]], "relaxed_in": "r²SCAN", "starting_structure": "a calculated one from the Alexandria database"}, "ground_state": {"method": "r²SCAN", "program": "dft", "energy_above_hull_meV_per_atom": 41, "magnetic_order": "none"}, "notes_on_the_results": {"notes": ["The plasma frequency is 5.12 eV along b, 4.74 at 4° from the normal to the bc plane and 4.09 at 4° from c, with a root mean square of 4.67. On their own k-mesh, these sums have 0.29 states per eV and atom at the Fermi level.", "The resistivity times λ is 15.2 × 10⁻¹⁶ Ω m² along b, 17.4 at 2° from a and 22.2 at 2° from the normal to the ab plane, with a harmonic mean of 17.8."]}, "run_times": {"this_property": ["r²SCAN single point with band energies, 14 runs (10 atoms, 240 k-points): from 18 s (bands at 110 k-points) to 65 s (bands at 1,041 k-points) on 16 vCPUs (Intel Xeon), summing to 9.8 min.", "BoltzTraP2, band interpolation and Boltzmann transport, 4 runs (10 atoms, 6 bands): from 5 s (110 irreducible k-points) to 19 s (2,082 irreducible k-points) on 4 vCPUs (AMD EPYC), summing to 35 s.", "BoltzTraP2, band interpolation and Boltzmann transport (10 atoms, 6 bands, 5,792 irreducible k-points): 76 s on 32 vCPUs (Intel Xeon).", "Together these used 3.3 vCPU-hours."]}}